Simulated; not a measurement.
{"formula": "C", "space_group": "Fd-3m", "property": "a dopant's or impurity's charge states, levels and formation energy", "of": {"defect": "Ir on C's site"}, "series": ["Guests on C's site in C (Fd-3m)", "Ir on C's site in different crystals"], "results": {"r²SCAN": {"method": {"name": "r²SCAN supercell at one k-point, searched from several starting structures in PBEsol, corrected for its size, and set against HSE06's band edges, with the energies of the states that are stable or nearly so from a larger supercell of 280 atoms", "program": "VASP 6.6.1 for the supercells and the alignment of the band edges, and our DFT code for the host's permittivities, gap in HSE06 and competing phases, with our own scripts for the search, the relaxations and the size correction", "known_error": "As it's run here, against 33 measured levels of 4d and 5d metals on a site (21 in Si or Ge), this method was 0.18 eV off on average, or 14% of the gap (35% at worst), and mostly too high, where guessing mid-gap is 26% off. Any that it didn't find in the gap (5) count as at its edge. That passed our mark. The tests of the method as it's run here weren't blind: the calculation, and our rules for which values count, were refined after results on those cases had been seen, though nothing was fitted to them. Formation energies were checked only for 8 interstitial 3d metals in Si, and were 0.43 eV (16%) from measured ones on average, and mostly too low.", "formation_energies": "They are VASP's, all lowered by 0.36 eV, which is our DFT code's difference from it on single points at a charge of +1, each with its own elements. That is because VASP's PAW files here are lighter. The codes' difference can change with the guest's valence and bonds, so at another charge most of that shift may not apply."}, "values": {"host_band_gap_in_HSE06_eV": 5.3, "stable_charges": [1, 0, -1], "transition_levels": [{"charges": "+1/0", "above_valence_band_eV": 3.29, "below_conduction_band_eV": 2.01}, {"charges": "0/-1", "above_valence_band_eV": 4.39, "below_conduction_band_eV": 0.91}], "formation_energy_with_fermi_level_at_valence_band_top_eV": {"+1": 8.38, "0": 11.66, "-1": 16.05, "-2": 22.06}, "formation_energy_with_fermi_level_in_mid_gap_eV": 11.02, "growth_for_these_energies": {"favours_the_defect": "most", "chemical_potentials_from_elements_at_0_K_eV": {"Ir": 0.0, "C": 0.12}, "in_equilibrium_with": ["elemental Ir"]}, "unpaired_electrons": {"+1": 0, "0": 1, "-1": 0}}, "bader_charges": {"method": "Bader's partition of r²SCAN's density in our DFT code, on VASP's structures and spins, in units of e. They are usually much smaller than formal charges.", "by_the_cell's_charge": {"+1": {"guest": 0.66, "atom_that_it_replaces": 0.0, "nearest_neighbours": [{"element": "C", "count": 4, "mean_charge": -0.12, "in_the_perfect_crystal": 0.0}]}, "0": {"guest": 0.57, "atom_that_it_replaces": 0.0, "nearest_neighbours": [{"element": "C", "count": 4, "mean_charge": -0.12, "in_the_perfect_crystal": 0.0}]}, "−1": {"guest": 0.51, "atom_that_it_replaces": 0.0, "nearest_neighbours": [{"element": "C", "count": 4, "mean_charge": -0.13, "in_the_perfect_crystal": 0.0}]}}}, "second_code": {"method": "Our DFT code repeated the stable states in r²SCAN as single points on VASP's structures and spins, with its own PAW files and its own energies of the elements. It then searched each for a lower electronic state, with the spin free and the atoms held. The structures, the band edges, any change in a larger supercell and any hydrogen-like estimate are taken from the first calculation, so those aren't checked.", "levels_above_valence_band": {"(+1/0)": {"VASP_eV": 3.29, "dft_eV": 3.34, "difference_as_percent_of_the_gap": 1.0}, "(0/−1)": {"VASP_eV": 4.39, "dft_eV": 4.43, "difference_as_percent_of_the_gap": 0.8}}, "formation_energy_from_the_elements_in_mid_gap": {"VASP_eV": 11.27, "dft_eV": 10.91, "difference_as_percent": -3.2}, "search_by_charge": {"+1": "It found no state more than 0.05 eV lower.", "0": "It found no state more than 0.05 eV lower.", "−1": "It found no state more than 0.05 eV lower."}}, "g0w0": {"method": "Our DFT code ran G₀W₀ from r²SCAN, without spin–orbit coupling, on the host's own cell, with a k-mesh of 6×6×6, and on the defect's closed shells, with the supercell's 128 sites and one k-point. A closed shell's quasiparticle gives the level with the atoms held, and our own code corrects that for the cell's size, taking its charge as a point. VASP's energy of the relaxation that follows is added where an electron leaves, and subtracted where one arrives. A level that takes several electrons at once is the mean of its steps. These levels weren't converged in the cell's size or checked against measurements, and a d or f level can depend strongly on the functional from which G₀W₀ starts.", "host's_gap_eV": 5.78, "levels": {"(+1/0)": {"r²SCAN's_level_as_percent_of_HSE06's_gap": 62, "G₀W₀'s_level_above_its_valence_band_eV": 3.45, "as_percent_of_its_gap": 60, "steps": [{"from_charge": 1, "to_charge": 0, "G₀W₀'s_level_with_the_atoms_held_eV": 3.65, "r²SCAN's_relaxation_energy_eV": 0.27, "change_in_a_larger_supercell_eV": 0.07}]}, "(0/−1)": {"r²SCAN's_level_as_percent_of_HSE06's_gap": 83, "G₀W₀'s_level_above_its_valence_band_eV": 4.68, "as_percent_of_its_gap": 81, "steps": [{"from_charge": -1, "to_charge": 0, "G₀W₀'s_level_with_the_atoms_held_eV": 4.48, "r²SCAN's_relaxation_energy_eV": 0.25, "change_in_a_larger_supercell_eV": -0.04}]}}}}, "HSE06": {"method": {"name": "HSE06 supercell at one k-point, with the atoms relaxed from where r²SCAN left them after a search in PBEsol, and corrected for its size, with r²SCAN's changes of energy in a larger supercell of 280 atoms", "program": "Our DFT code, after the semilocal runs in VASP 6.6.1, with our own scripts for the search, the relaxations and the size correction", "known_error": "As it's run here, against 33 measured levels of 4d and 5d metals on a site (21 in Si or Ge), this method was 0.12 eV off on average, or 10% of the gap (32% at worst), and mostly too high, where guessing mid-gap is 26% off. Any that it didn't find in the gap (6) count as at its edge. That passed our mark. The tests of the method as it's run here weren't blind: the calculation, and our rules for which values count, were refined after results on those cases had been seen, though nothing was fitted to them."}, "values": {"host_band_gap_eV": 5.3, "stable_charges": [1, 0, -1], "transition_levels": [{"charges": "+1/0", "above_valence_band_eV": 3.19, "below_conduction_band_eV": 2.11}, {"charges": "0/-1", "above_valence_band_eV": 4.28, "below_conduction_band_eV": 1.02}], "capture_of_a_carrier": {"charge_before": 0, "captures": "hole", "zero_phonon_line_eV": 3.19, "relaxation_energy_eV": 0.31, "mean_phonon_energy_meV": 95, "huang_rhys_factor": 3.2, "classical_barrier_to_nonradiative_capture_eV": 6.76, "emission_peak_if_radiative_eV": 2.88, "emission_width_at_300_K_eV": 0.41}}}, "DD-RSH-CAM": {"method": {"name": "DD-RSH-CAM supercell at one k-point, with the atoms relaxed from where r²SCAN left them after a search in PBEsol, and corrected for its size, with r²SCAN's changes of energy in a larger supercell of 280 atoms", "program": "Our DFT code, after the semilocal runs in VASP 6.6.1, with our own scripts for the search, the relaxations and the size correction", "known_error": "As it's run here, against 31 measured levels of 4d and 5d metals on a site (21 in Si or Ge), this method was 0.17 eV off on average, or 13% of the gap (32% at worst), and mostly too high, where guessing mid-gap is 25% off. Any that it didn't find in the gap (6) count as at its edge. That passed our mark. It gave no value for 2 more. The tests of the method as it's run here weren't blind: the calculation, and our rules for which values count, were refined after results on those cases had been seen, though nothing was fitted to them."}, "values": {"host_band_gap_eV": 5.56, "stable_charges": [1, 0, -1], "transition_levels": [{"charges": "+1/0", "above_valence_band_eV": 3.38, "below_conduction_band_eV": 2.17}, {"charges": "0/-1", "above_valence_band_eV": 4.46, "below_conduction_band_eV": 1.1}], "capture_of_a_carrier": {"charge_before": 0, "captures": "hole", "zero_phonon_line_eV": 3.38, "relaxation_energy_eV": 0.31, "mean_phonon_energy_meV": 97, "huang_rhys_factor": null, "classical_barrier_to_nonradiative_capture_eV": 7.55, "emission_peak_if_radiative_eV": 3.07, "emission_width_at_300_K_eV": 0.42}}}}, "formation_energy_from_the_elements_in_mid_gap": {"about": "The guest comes from its element at 0 K, and any atom that it replaces returns to its own, so no compound limits their chemical potentials. The Fermi level is in the middle of HSE06's gap, and each method has its own lowest charge there. The elements have r²SCAN's structures and magnetic orders in each method, but for weak moments and moves worth under 0.05 eV, and any change that r²SCAN found in a larger supercell is added in each. Unless it's noted otherwise, the r²SCAN and rev-vdW-DF2 values are VASP's, shifted by our DFT code's difference from it on single points in r²SCAN. The HSE06 value comes from the same code and supercells as its levels, with no dispersion forces. The rev-vdW-DF2 value comes from single points in VASP on r²SCAN's structures and spins, at each charge within 0.5 eV of the lowest in r²SCAN. HSE06's and rev-vdW-DF2's formation energies haven't been checked against measurements. HSE06's value rests on elemental Ir, and a hybrid is poorly suited to a metal with partly filled d bands. The shift of VASP's values is 0.36 eV downwards.", "r²SCAN": {"program": "VASP, shifted towards our DFT code", "charge": 1, "energy_eV": 10.91}, "HSE06": {"program": "our DFT code", "charge": 1, "energy_eV": 10.85, "by_charge_with_fermi_level_at_valence_band_top_eV": {"+1": 8.2, "0": 11.39, "−1": 15.66}}, "rev-vdW-DF2": {"program": "VASP, shifted towards our DFT code", "charge": 1, "energy_eV": 11.21}, "agreement": {"on_the_sign": "they agree", "spread_eV": 0.36, "spread_as_percent_of_the_mean_size": 3}}, "explaining_quantities": {"about": "These are for the first supercell, and the charges that came out stable, except those whose energy is only an estimate. Each functional relaxes from the last one's structure, and stops once it's predicted to gain under 8 meV more (16 in r²SCAN, after its first step), so distances may be a few hundredths of an Å off its own minimum, or still the last one's. One k-point can split bonds that should be equal, by as much as 6% for a soft centre in a narrow gap, and so a splitting of that size doesn't show a real distortion. A guest's move off its site may be false too. Orbitals are Kohn–Sham ones at the supercell's one k-point, which misses the band edges, and count from that functional's own valence-band top with no correction for the cell's charge, so they aren't transition levels. The nearest atoms needn't all be bonded.", "host_band_edges_on_r²SCAN's_structure_with_the_mean_potentials_aligned": {"r²SCAN": {"valence_band_top_eV": 0.0, "conduction_band_bottom_eV": 4.33}, "HSE06": {"valence_band_top_eV": -0.6, "conduction_band_bottom_eV": 4.7}}, "host_static_permittivity_in_r²SCAN_principal_values": [5.8, 5.8, 5.8], "r²SCAN": {"moments_and_shares": "within VASP's atomic spheres", "nearest_atoms_of_the_replaced_atom_Å": {"C": [1.54, 1.54, 1.54, 1.54]}, "by_charge": {"+1": {"nearest_atoms_Å": {"C": [1.82, 1.82, 1.82, 1.82]}, "guest_off_its_site_Å": 0.01, "largest_move_of_a_host_atom_Å": 0.29, "the_cell's_moment_μB": 0, "highest_filled_orbital": {"eV": -0.45, "percent_on_the_guest": 2}, "lowest_empty_orbital": {"eV": 3.02, "percent_on_the_guest": 50}}, "0": {"nearest_atoms_Å": {"C": [1.82, 1.83, 1.83, 1.84]}, "guest_off_its_site_Å": 0.09, "largest_move_of_a_host_atom_Å": 0.34, "the_cell's_moment_μB": 1, "moment_on_the_guest_μB": 0.39, "highest_filled_orbital": {"eV": 2.89, "percent_on_the_guest": 51}, "lowest_empty_orbital": {"eV": 3.66, "percent_on_the_guest": 49}}, "-1": {"nearest_atoms_Å": {"C": [1.82, 1.85, 1.85, 1.86]}, "guest_off_its_site_Å": 0.25, "largest_move_of_a_host_atom_Å": 0.53, "the_cell's_moment_μB": 0, "highest_filled_orbital": {"eV": 3.42, "percent_on_the_guest": 44}, "lowest_empty_orbital": {"eV": 4.51, "percent_on_the_guest": 45}}}}, "HSE06": {"moments_and_shares": "Hirshfeld's and Voronoi's, in our DFT code", "nearest_atoms_of_the_replaced_atom_Å": {"C": [1.54, 1.54, 1.54, 1.54]}, "by_charge": {"+1": {"nearest_atoms_Å": {"C": [1.82, 1.82, 1.82, 1.82]}, "guest_off_its_site_Å": 0.02, "largest_move_of_a_host_atom_Å": 0.29, "the_cell's_moment_μB": 0, "highest_filled_orbital": {"eV": -0.48, "percent_on_the_guest": 1}, "lowest_empty_orbital": {"eV": 3.87, "percent_on_the_guest": 27}}, "0": {"nearest_atoms_Å": {"C": [1.83, 1.83, 1.84, 1.84]}, "guest_off_its_site_Å": 0.1, "largest_move_of_a_host_atom_Å": 0.34, "the_cell's_moment_μB": 1, "moment_on_the_guest_μB": 0.34, "highest_filled_orbital": {"eV": 2.99, "percent_on_the_guest": 28}, "lowest_empty_orbital": {"eV": 4.49, "percent_on_the_guest": 26}}, "-1": {"nearest_atoms_Å": {"C": [1.82, 1.84, 1.85, 1.85]}, "guest_off_its_site_Å": 0.25, "largest_move_of_a_host_atom_Å": 0.53, "the_cell's_moment_μB": 0, "highest_filled_orbital": {"eV": 3.56, "percent_on_the_guest": 23}, "lowest_empty_orbital": {"eV": 5.45, "percent_on_the_guest": 24}}}}, "DD-RSH-CAM": {"moments_and_shares": "Hirshfeld's and Voronoi's, in our DFT code", "nearest_atoms_of_the_replaced_atom_Å": {"C": [1.54, 1.54, 1.54, 1.54]}, "by_charge": {"+1": {"nearest_atoms_Å": {"C": [1.82, 1.82, 1.82, 1.82]}, "guest_off_its_site_Å": 0.02, "largest_move_of_a_host_atom_Å": 0.29, "the_cell's_moment_μB": 0, "highest_filled_orbital": {"eV": -0.5, "percent_on_the_guest": 1}, "lowest_empty_orbital": {"eV": 4.27, "percent_on_the_guest": 26}}, "0": {"nearest_atoms_Å": {"C": [1.83, 1.83, 1.83, 1.83]}, "guest_off_its_site_Å": 0.1, "largest_move_of_a_host_atom_Å": 0.34, "the_cell's_moment_μB": 1, "moment_on_the_guest_μB": 0.34, "highest_filled_orbital": {"eV": 2.98, "percent_on_the_guest": 27}, "lowest_empty_orbital": {"eV": 4.87, "percent_on_the_guest": 25}}, "-1": {"nearest_atoms_Å": {"C": [1.82, 1.84, 1.85, 1.85]}, "guest_off_its_site_Å": 0.25, "largest_move_of_a_host_atom_Å": 0.53, "the_cell's_moment_μB": 0, "highest_filled_orbital": {"eV": 3.54, "percent_on_the_guest": 22}, "lowest_empty_orbital": {"eV": 5.79, "percent_on_the_guest": 23}}}}}, "structure": {"host": {"relaxed_in": "r²SCAN", "relaxed_by": "our DFT code", "origin_choice": 2, "cell": {"a": 3.56}, "sites": [["C", "8a", 0.125, 0.125, 0.125]], "starting_structure": "a measured one from the Crystallography Open Database"}, "defect_in_r²SCAN": {"supercell_vectors_Å": [[7.119, -7.119, 0.0], [7.119, 0.0, 7.119], [0.0, -7.119, 7.119]], "the_16_nearest_atoms_from_the_guest_by_charge_Å": {"+1": [["C", -1.04, -1.05, -1.05], ["C", -1.04, 1.06, 1.06], ["C", 1.06, -1.04, 1.05], ["C", 1.06, 1.05, -1.05], ["C", -1.81, -0.01, -1.82], ["C", -1.81, -1.82, -0.01], ["C", -1.81, 1.82, 0.01], ["C", -1.81, 0.01, 1.82], ["C", 0.01, -1.82, -1.82], ["C", 0.01, 1.82, 1.82], ["C", 0.03, -1.82, 1.83], ["C", 0.03, 1.83, -1.82], ["C", 1.83, -1.82, 0.01], ["C", 1.83, 1.82, -0.01], ["C", 1.84, 0.02, -1.82], ["C", 1.84, -0.01, 1.82]], "0": [["C", -1.11, 1.02, 1.03], ["C", -1.11, -1.03, -1.02], ["C", 0.96, 1.1, -1.1], ["C", 0.96, -1.1, 1.11], ["C", 1.73, 1.83, -0.02], ["C", 1.73, 0.02, -1.83], ["C", 1.73, -0.03, 1.83], ["C", 1.73, -1.83, 0.03], ["C", -0.1, 1.81, 1.82], ["C", -0.1, -1.82, -1.81], ["C", -0.07, 1.83, -1.84], ["C", -0.07, -1.84, 1.84], ["C", -1.9, 1.81, 0.01], ["C", -1.9, -0.02, -1.81], ["C", -1.9, -1.81, -0.01], ["C", -1.9, 0.01, 1.81]], "-1": [["C", 1.0, -1.07, 1.09], ["C", 0.8, 1.18, -1.17], ["C", -1.19, -0.84, -1.15], ["C", -1.18, 1.15, 0.85], ["C", 1.67, -1.72, -0.1], ["C", 1.67, 0.11, 1.73], ["C", -0.16, -1.72, 1.73], ["C", 1.63, 0.16, -1.95], ["C", 1.63, 1.95, -0.15], ["C", -0.19, -1.67, -1.94], ["C", -0.19, 1.94, 1.68], ["C", -1.98, -1.67, -0.14], ["C", -1.98, 0.15, 1.68], ["C", -0.16, 1.96, -1.95], ["C", -1.98, 0.12, -1.94], ["C", -1.98, 1.94, -0.11]]}}}, "notes": {"on all the methods": ["Charges from +1 to −3 were calculated, in a supercell of 128 atoms whose images lie 10.1 Å apart. There, at one mean-value k-point, away from Γ, VASP relaxed 41 defect structures with PBEsol, and then, with r²SCAN, the best at each charge that the defect held. A relaxation stops, often at its first step in the second functional, once it is predicted to gain under 4 meV more in the first or 8 meV in the second (16 after its first step), and that gain is counted. One that runs out of steps may have up to 50 meV left. The size correction (after Kumagai and Oba) uses a static permittivity of 5.8. Of the structures in PBEsol, 20 began from random distortions, at charges of +1, 0 and −1. Where PBEsol left other forms near the best there, the lowest few were relaxed in r²SCAN too. That stage found no clearly lower state that is counted.", "Only the nearest neighbours are listed, so longer bonds may be left out.", "Every value leaves out spin–orbit coupling, which in r²SCAN hardly changes the host's gap. It is strong in the 5d shell of Ir, so any level or spin that involves that shell is less sure.", "The host was relaxed with its symmetry kept. On a coarser k-mesh that both codes took, VASP's gap with the supercell's PAW files differs from our DFT code's in HSE06 by −0.018 eV (−0.3%), and in DD-RSH-CAM by −0.009 eV (−0.2%).", "DD-RSH-CAM's share of exact exchange comes from the electronic permittivity in r²SCAN, and wasn't made self-consistent. Fitted to the screening in the random-phase approximation on r²SCAN's bands, its inverse range is 1.68 Å⁻¹.", "The search can still miss a lower structure. In 91 settled defects of a random sample, twelve further random starting structures at each charge that they held lowered the least energy at some Fermi level by over 0.1 eV in 11, in r²SCAN's first supercell. The median of those falls was 0.4 eV (17% of the gap), and the largest 1.9 eV. Counting unstable charges too, 27 of 424 states fell by over 0.1 eV. This record's values include no such further random structures.", "To scale any error here, 0.1 eV is 1.9% of this crystal's gap in HSE06. The tests and other runs of ours that the methods' notes cite mostly used earlier builds of the programs."], "on r²SCAN": ["Aligned by the mean electrostatic potential, HSE06's valence-band top lies 0.60 eV below r²SCAN's, and its conduction-band bottom 0.38 eV above r²SCAN's, whose gap is 4.33 eV with the supercell's settings. Unless it is said below, a deep level stays put while those edges move, so its depth changes by that edge's shift.", "With r²SCAN, VASP also relaxed the states that are stable or nearly so in a larger supercell, of 280 atoms whose images lie 12.8 Å apart, and corrected them likewise. That changed their energies by −0.25 eV at +1, −0.19 eV at 0 and −0.23 eV at −1. The results include those changes, while the structures and the relaxation that follows a capture are the first cell's. Any other charge takes the change of the nearest one that was repeated. Counting from the valence-band top, the first cell alone gave (+1/0) at 3.22 eV; (0/−1) at 4.43 eV. A still larger cell might move the formation energy by up to as much again, either way.", "At a charge of −1, it has 4 C at 1.82 to 1.86 Å, where C had 4 C at 1.54 Å. At a charge of 0, with one unpaired electron and 47% of the atoms' spin on one Ir, it has 4 C at 1.83 Å, where C had 4 C at 1.54 Å. At a charge of +1, it has 4 C at 1.82 Å, where C had 4 C at 1.54 Å.", "By the forces that set off that motion, the phonons' mean energy is 99 meV, and so the Huang–Rhys factor is 2.7. That makes the band 0.39 eV wide at half its height in the cold, and 0.40 eV at 300 K. The two states' parabolas cross 8.4 eV up, which is the classical barrier to capture without light. Any error in HSE06's gap passes into these energies. Stiff modes rule the phonons' mean energy, so the Huang–Rhys factor is a lower bound. This isn't the light of a transition within Ir's own d or f shells, which wasn't calculated. In our tests of an earlier version of this method in GaN, emission peaks were 0.15 to 0.9 eV too low, or 4 to 26% of its gap.", "Where Ir has a partly filled d or f shell, its levels are less sure, since r²SCAN misplaces such a shell.", "With the Fermi level at the valence-band top, the formation energy is 28.87 eV at a charge of −3. By these runs that charge is never stable, and in a larger cell the defect may not keep it.", "The supercell's shape and volume were held, and the strain around this Ir reaches its images, so the formation energies may be too high or too low.", "HSE06 often makes so wide a gap too narrow, by a few tenths of an eV or, in the widest, by over 2 eV, so levels may lie further from one edge or both than is given, and one just inside the true gap may be missed. The edges' error also passes into the formation energies of charged states, and of those with a shallow or localised carrier.", "The chemical potentials rest on energies at 0 K in r²SCAN, by our DFT code, of the elements, the host and any competing phases, each relaxed within its symmetry and searched for lower magnetic states in small cells. Those phases were picked from lists of known and predicted crystals by earlier calculations and learned potentials' estimates, so one may have been missed. Unmeasured cells that seem to be only the host with a little of the guest weren't counted.", "Carbon's chemical potential is diamond's own, counted from graphite."], "on HSE06": ["Our DFT code then relaxed the perfect cell and six of the defect's structures in HSE06, on the same lattice. The perfect cell's atoms hardly moved. The valence-band top is the perfect cell's highest level, moved by HSE06's step from its k-point to the true top, and the gap of 5.3 eV is HSE06's by our DFT code.", "At each structure's end our DFT code searched for a lower electronic state, with the net spin free. The atoms were held in that search, so it can miss a state that is lower only once they have moved. For the states that count it found none more than 0.03 eV lower.", "With r²SCAN, VASP also relaxed the states that are stable or nearly so in a larger supercell, of 280 atoms whose images lie 12.8 Å apart, and corrected them likewise. That changed their energies by −0.25 eV at +1, −0.19 eV at 0 and −0.23 eV at −1. HSE06 wasn't run in that cell, and its energies at those charges are given the same changes. Any other charge takes the change of the nearest one that was repeated.", "As the Fermi level rises through the gap, the defect's charge goes from +1 to 0, then −1. (+1/0) lies 3.19 eV above the valence-band top and 2.11 eV below the conduction-band bottom. (0/−1) lies 4.28 eV above the valence-band top and 1.02 eV below the conduction-band bottom.", "At a charge of −1, it has 4 C at 1.84 Å, where C had 4 C at 1.54 Å. At a charge of 0, with one unpaired electron and 35% of the atoms' spin on one Ir, it has 4 C at 1.83 Å, where C had 4 C at 1.54 Å. At a charge of +1, it has 4 C at 1.82 Å, where C had 4 C at 1.54 Å.", "The defect's own relaxation in HSE06 gained 0.00 eV at +1, 0.01 eV at 0, 0.00 eV at −1, 0.01 eV at −2 and 0.01 eV at −3.", "At a charge of 0 the defect can capture a hole from the valence-band top, which frees 3.19 eV. The atoms then move, by 1.6 amu^½ Å in mass-weighted distance, and give 0.31 eV to phonons, so the emission peaks at 2.88 eV. By the forces that set off that motion, the phonons' mean energy is 95 meV, and so the Huang–Rhys factor is 3.2. That makes the band 0.40 eV wide at half its height in the cold, and 0.41 eV at 300 K. The two states' parabolas cross 6.8 eV up, which is the classical barrier to capture without light. Any error in HSE06's gap passes into these energies. Stiff modes rule the phonons' mean energy, so the Huang–Rhys factor is a lower bound. This isn't the light of a transition within Ir's own d or f shells, which wasn't calculated. This hybrid's light, as it's calculated here, wasn't checked against measurement.", "Where Ir has a partly filled d or f shell, its levels are less sure, since its starting structures and spins come from semilocal functionals, and a hybrid too can misplace such a shell.", "HSE06 often makes so wide a gap too narrow, by a few tenths of an eV or, in the widest, by over 2 eV, so levels may lie further from one edge or both than is given, and one just inside the true gap may be missed."], "on DD-RSH-CAM": ["Our DFT code then relaxed the perfect cell and six of the defect's structures in DD-RSH-CAM, on the same lattice. The perfect cell's atoms hardly moved. The valence-band top is the perfect cell's highest level, moved by DD-RSH-CAM's step from its k-point to the true top, and the gap of 5.6 eV is DD-RSH-CAM's by our DFT code. DD-RSH-CAM's share of exact exchange falls from 100% at short range to 17% at long range, which is the inverse of the crystal's electronic permittivity, and is half way between at 0.3 Å.", "At each structure's end our DFT code searched for a lower electronic state, with the net spin free. The atoms were held in that search, so it can miss a state that is lower only once they have moved. For the states that count it found none more than 0.03 eV lower.", "With r²SCAN, VASP also relaxed the states that are stable or nearly so in a larger supercell, of 280 atoms whose images lie 12.8 Å apart, and corrected them likewise. That changed their energies by −0.25 eV at +1, −0.19 eV at 0 and −0.23 eV at −1. DD-RSH-CAM wasn't run in that cell, and its energies at those charges are given the same changes. Any other charge takes the change of the nearest one that was repeated.", "As the Fermi level rises through the gap, the defect's charge goes from +1 to 0, then −1. (+1/0) lies 3.38 eV above the valence-band top and 2.17 eV below the conduction-band bottom. (0/−1) lies 4.46 eV above the valence-band top and 1.10 eV below the conduction-band bottom.", "That puts (+1/0) 2.01 eV and (0/−1) 0.91 eV below HSE06's conduction-band bottom.", "At a charge of −1, it has 4 C at 1.82 to 1.85 Å, where C had 4 C at 1.54 Å. At a charge of 0, with one unpaired electron and 34% of the atoms' spin on one Ir, it has 4 C at 1.83 Å, where C had 4 C at 1.54 Å. At a charge of +1, it has 4 C at 1.82 Å, where C had 4 C at 1.54 Å.", "The defect's own relaxation in DD-RSH-CAM gained 0.00 eV at +1, 0.01 eV at 0, 0.00 eV at −1, 0.01 eV at −2 and 0.01 eV at −3.", "At a charge of 0 the defect can capture a hole from the valence-band top, which frees 3.38 eV. The atoms then move, by 1.6 amu^½ Å in mass-weighted distance, and give 0.31 eV to phonons, so the emission peaks at 3.07 eV. By the forces that set off that motion, the phonons' mean energy is 97 meV. That makes the band 0.41 eV wide at half its height in the cold, and 0.42 eV at 300 K. The two states' parabolas cross 7.6 eV up, which is the classical barrier to capture without light. Any error in DD-RSH-CAM's gap passes into these energies. Stiff modes rule the phonons' mean energy, and far softer ones the atoms' motion, so that Huang–Rhys factor can't be trusted. This isn't the light of a transition within Ir's own d or f shells, which wasn't calculated. This hybrid's light, as it's calculated here, wasn't checked against measurement.", "Where Ir has a partly filled d or f shell, its levels are less sure, since its starting structures and spins come from semilocal functionals, and a hybrid too can misplace such a shell."]}, "run_times": ["HSE06 single point, with a search for lower states, in our DFT code (128 atoms): 159 s on 8 vCPUs (AMD EPYC).", "HSE06 relaxation, with a search for lower states, in our DFT code, 7 runs (128 atoms): 114 to 874 s each on 8 vCPUs (AMD EPYC, Intel Xeon).", "HSE06 band edges of the host in our DFT code (2 atoms): 4 s on 16 vCPUs (AMD EPYC).", "DD-RSH-CAM single point, with a search for lower states, in our DFT code (128 atoms): 202 s on 8 vCPUs (AMD EPYC).", "DD-RSH-CAM relaxation, with a search for lower states, in our DFT code, 7 runs (128 atoms): 118 to 1,298 s each on 8 vCPUs (AMD EPYC, Intel Xeon).", "DD-RSH-CAM band edges of the host in our DFT code (2 atoms): 6 s on 16 vCPUs (AMD EPYC).", "HSE06 single point, with a search for lower states, in our DFT code (128 atoms): 8 s on one H200.", "DD-RSH-CAM single point, with a search for lower states, in our DFT code (128 atoms): 14 s on one H200.", "HSE06 single point of a reference in our DFT code, 2 runs (1 to 4 atoms): 13 to 16 s each on 8 vCPUs (AMD EPYC).", "r²SCAN single point, with a search for lower states, in our DFT code, 4 runs (128 atoms): 57 to 167 s each on 8 vCPUs (AMD EPYC, Intel Xeon).", "r²SCAN single point of a reference in our DFT code, 2 runs (1 to 4 atoms): 4 to 5 s each on 8 vCPUs (AMD EPYC).", "G₀W₀ of the host in our DFT code (2 atoms): 13 s on 16 vCPUs (Intel Xeon).", "G₀W₀ of a doped supercell in our DFT code, 2 runs (128 atoms): 79 to 162 s each on 16 vCPUs (AMD EPYC)."]}